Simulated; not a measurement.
{"formula": "Ni2ZnGa4", "space_group": "R-3m", "property": "optical response and colour of a metal", "method": {"name": "r²SCAN", "program": "dft", "known_error": "In our tests on 21 metals, its reflectance near 633 nm missed the measured one by 4 percentage points in the median, but by 19 to 28 in copper, TiN and AuAl₂, and in an earlier test by 38 in VN."}, "notes": ["The spectrum is that of independent particles, without local fields or spin–orbit coupling. The free electrons' damping isn't calculated, but taken as 0.1 eV. The transitions between bands are smeared by 0.1 eV, and their lifetimes, which would smooth peaks and dips, are left out.", "A reflectance is a flat surface's at normal incidence, and the colour is that of its mirror reflection in daylight. They and ε are means over polarisations. The film is free-standing and has that mean ε, and the sunlight is AM1.5G. The sphere is far smaller than the wavelength, and a value for a range is a mean over photon energy. The dip is the lowest clear local minimum from 390 to 750 nm, and its place is only rough.", "The lowest plasmon is taken as the first energy at which ε₁ rises through zero with an ε₂ under 2, or under 5 if that zero is sharp. The strongest peak of energy loss can lie far higher. Over 8 eV ε₁ often grazes zero, so the plasmon can be many eV wide, and another zero could have counted. Its energy hasn't been tested against measurement."], "structure": {"cell": {"a": 3.9, "c": 24.751}, "sites": [["Ni", "6c", 0, 0, 0.0971], ["Zn", "3a", 0, 0, 0], ["Ga", "6c", 0, 0, 0.1966], ["Ga", "6c", 0, 0, 0.3984]], "relaxed_in": "r²SCAN", "starting_structure": "a calculated one from the Alexandria database"}, "values": {"unscreened_plasma_energy_of_free_electrons_eV": 6.51, "least_unscreened_plasma_energy_over_polarisations_eV": 4.32, "polarisation_of_plasmon_and_onset": "across c", "lowest_plasmon_eV": 14.5, "interband_onset_eV": null, "reflectance_percent": {"450 nm": 55, "550 nm": 55, "633 nm": 63, "650 nm": 64}, "permittivity_at_633_nm": {"ε1": -7.0, "ε2": 16}, "dip_in_reflectance": {"wavelength_nm": 530, "reflectance_percent": 55}, "interband_ε2": {"0.5 eV": 102, "0.75 eV": 59, "1 eV": 37, "1.25 eV": 21, "1.5 eV": 15, "2 eV": 16, "3 eV": 18, "5 eV": 5.7}, "plasmonic_quality_−ε1/ε2_at_633_nm": 0.43, "colour_CIELAB": {"L*": 80, "a*": 4, "b*": 1, "C*": 4}, "sunlight_absorbed_by_an_opaque_piece_percent": 30, "daylight_through_a_10_nm_film_percent": 27, "width_of_hyperbolic_range_eV": 0.0, "absorption_of_a_small_sphere_in_water_um2_per_um3": {"400 to 700 nm": 16, "700 to 1350 nm": 3.6}, "mean_interband_ε2_from_800_to_2500_nm": 43}, "ground_state": {"method": "r²SCAN", "program": "dft", "energy_above_hull_meV_per_atom": 93, "magnetic_order": "none"}, "notes_on_the_results": {"notes": ["The free electrons' plasma energy is 6.51 eV (7.4 across c and 4.3 along c). The plasmon is given for light polarised across c, where the crystal conducts best. With the transitions between bands, the lowest plasmon lies at 14.50 eV, where that polarisation's ε₁ rises through zero and ε₂, with the free electrons' part, is 0.54.", "Up to 8 eV, the mean ε₂ of the transitions between bands has a local peak of 18 at 3.0 eV. For light polarised across c, the ε₂ of the transitions between bands is already over 1 at 0.3 eV, the lowest energy that is looked at, so no onset is given. A clear window, in which it stays under 1 just above the plasmon, is looked for only where the plasmon lies under 5 eV.", "At 633 nm, depending on the polarisation, it reflects 64% across c and 60% along c, a contrast of 5 points by the unrounded values.", "The absorption of a small sphere of it in water has no strong, clear peak between 0.5 and 5 eV, but rises to 96 μm² per μm³ by 5 eV. The sphere's plasmon needs ε₁ near −3.5 and a small ε₂.", "From 1.68 eV to 1.89 eV, ε₁ is negative for one polarisation and positive for another, and that is the widest of several such stretches. But to count as hyperbolic it has to be larger in size than ε₂ in both, and no such range is 0.05 eV wide. Within that stretch it comes nearest at 1.76 eV, where ε is −15 + 12i across c and 4.0 + 20i along c."]}, "run_times": {"this_property": ["r²SCAN single point with independent-particle optics (7 atoms, 722 k-points, 361-point k-mesh for the optics, 96 bands, k·p interpolation between the k-points): 84 s on 4 vCPUs (AMD EPYC)."]}}